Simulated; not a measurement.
{"formula": "Ir2HfAl", "space_group": "P4/mmm", "property": "relaxed structure and formation energy", "method": {"name": "r²SCAN", "program": "our DFT code", "known_error": "On alloys and other crystals with few anions or none in our tests, it missed measured formation enthalpies by 0.05 eV per atom and volumes by 1.5% on average. Its competing phases and elements may have used any of our builds. Put on one zero, their energies agreed within 0.13 meV per atom in nine of ten, but about one magnetic run in fifty ended in another state."}, "notes": ["A learned potential took the relaxation's first steps, and DFT finished it. No distortion of lower symmetry was looked for, except any that an order of spins or orbitals brings, so the crystal may be unstable against one.", "The values with spin–orbit coupling rest on a further run, with no atom moved. All the others leave it out. In our tests on six compounds, our DFT code and VASP differed by 0.01 eV per atom on average in the coupling's effect on the formation energy.", "The hull is built from a list of measured and predicted phases of these elements, in the same method. Most of those were relaxed by a learned potential and then loosely by DFT, which in a few left the potential's cell as it was.", "In our tests the cohesive energies of 22 transition metals missed by 0.4 eV per atom on average, and a compound carries its elements' errors in proportion.", "The states at the Fermi level are averaged over about 0.1 eV.", "The formation energy is relative to fcc Ir, hcp Hf and fcc Al."], "values": {"formation_energy_eV_per_atom": -1.026, "energy_above_hull_meV_per_atom": 40, "cohesive_energy_eV_per_atom": 7.08, "band_gap_eV": 0.0, "states_at_fermi_level_per_eV_per_atom": 0.33, "unenhanced_sommerfeld_coefficient_mJ_per_K2_per_mol_of_atoms": 0.79, "density_g_per_cm3": 15.98, "volume_Å3_per_atom": 15.33, "magnetic_order": "none", "formation_energy_with_spin_orbit_eV_per_atom": -1.015, "band_gap_with_spin_orbit_eV": 0.0, "states_at_fermi_level_with_spin_orbit_per_eV_per_atom": 0.34, "dimensions_of_bonding": 3, "is_polar": false, "nearest_neighbours_Å": {"Ir–Al": 2.62, "Ir–Hf": 2.83}, "neighbours": {"Ir": "4 Al at 2.62 Å, 4 Hf at 2.83 Å and 5 Ir (4 at 2.99 and 1 at 3.08 Å)", "Hf": "8 Ir at 2.83 Å and 4 Hf at 2.99 Å", "Al": "8 Ir at 2.62 Å and 4 Al at 2.99 Å"}, "shortest_distances_of_other_pairs_Å": {"Hf–Al": 3.42}, "lowest_mixture_of_other_formulas": [{"formula": "HfIr5Al4", "space_group": "P4/mmm", "share_of_atoms": 0.625, "formation_energy_eV_per_atom": -1.054, "structure_is_from": "Alexandria"}, {"formula": "HfIr", "space_group": "Cmcm", "share_of_atoms": 0.375, "formation_energy_eV_per_atom": -1.053, "structure_is_by_analogy": true}], "energy_above_that_mixture_meV_per_atom": 27}, "structure": {"cell": {"a": 2.993, "c": 6.842}, "sites": [["Ir", "2g", 0, 0, 0.2752], ["Hf", "1c", 0.5, 0.5, 0], ["Al", "1d", 0.5, 0.5, 0.5]], "relaxed_in": "r²SCAN", "before_relaxation": {"source": "a calculated one from the Alexandria database", "space_group": "P4/mmm", "cell": {"a": 3.005, "c": 6.906}, "sites": [["Ir", "2g", 0, 0, 0.2746], ["Hf", "1c", 0.5, 0.5, 0], ["Al", "1d", 0.5, 0.5, 0.5]]}}, "notes_on_the_results": {"notes": ["The crystal lies 40 meV per atom above another structure of this formula, one from OQMD in space group I4/mmm. That structure has a formation energy of −1.067 eV per atom and 15.6 Å³ per atom, and is listed with 4 atoms in its primitive cell. On its own mesh of k-points, that structure's gap is zero in r²SCAN.", "No lower state came from starting with parallel or opposed spins."]}, "run_times": {"relaxation_and_ground_state": ["The learned potential PET-MAD, first guess at the structure, which DFT may not use (4 atoms): 10 s on 4 vCPUs (AMD EPYC).", "Our DFT code, r²SCAN single point, 9 runs: from 4 s (4 atoms, 576 k-points, light settings) to 20 s (8 atoms, 288 k-points, spin-polarised, light settings) on 4 vCPUs, summing to 96 s.", "Our DFT code, r²SCAN relaxation (4 atoms, 576 k-points, 5 steps): 7 s on 4 vCPUs (AMD EPYC).", "Our DFT code, r²SCAN relaxation (4 atoms, 3,388 k-points, 5 steps): 25 s on 16 vCPUs (AMD EPYC).", "Our DFT code, r²SCAN single point with band energies (4 atoms, 648 k-points, bands at 325 k-points): 7 s on 4 vCPUs (AMD EPYC).", "Our DFT code, r²SCAN single point with density of states (4 atoms, 2,250 k-points): 27 s on 4 vCPUs (Intel Xeon).", "Our DFT code, r²SCAN+SOC single point with density of states (4 atoms, 2,250 k-points): 16 s on 16 vCPUs (Intel Xeon).", "Together these used 21 vCPU-minutes."]}}